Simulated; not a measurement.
{"formula": "GdUTe4", "space_group": "Imm2", "property": "band gap", "method": {"name": "HSE06, without phonons or spin–orbit coupling", "program": "dft", "known_error": "In our tests HSE06 left no gap in two magnets that are measured to have one of about 1 eV or more."}, "notes": ["The calculation keeps the crystal's symmetry, so it could miss a gap that needs orbitals or charges to order, or atoms to pair.", "The remaining notes are on the crystal's structure and ground state.", "A partly filled 5f shell has several states in r²SCAN, and a calculation can end in one that is up to 0.1 eV per atom above the lowest, with another gap and another ranking of the magnetic orders. In our tests, r²SCAN's volumes for metals with moments on uranium ran from 4% too small to 7% too large.", "DFT can miss strong correlation in the 5f bands of uranium, so the real states at the Fermi level may be quite different.", "r²SCAN+rVV10 can give a metal moments that are too large, or that the real one lacks, and can choose the wrong order."], "caution": "The crystal's structure or ground state is in some doubt; see the notes after the results.", "structure": {"cell": {"a": 4.245, "b": 6.107, "c": 14.259}, "sites": [["Gd", "2a", 0, 0, 0], ["U", "2a", 0, 0, 0.2776], ["Te", "2b", 0, 0.5, 0.345], ["Te", "2b", 0, 0.5, 0.9346], ["Te", "4d", 0, 0.2513, 0.6424]], "relaxed_in": "r²SCAN+rVV10", "starting_structure": "a calculated one, made by putting other elements into a structure from the Materials Project or the Crystallography Open Database and relaxing it with the learned potential PET-OMat"}, "values": {"band_gap_eV": 0.0}, "ground_state": {"method": "r²SCAN+rVV10", "program": "dft", "energy_above_hull_meV_per_atom": 0, "band_gap_eV": 0.0, "band_gap_with_spin_orbit_eV": 0.0, "magnetic_order": "antiferromagnetic"}, "notes_on_the_results": {"notes": ["The remaining notes are on the crystal's structure and ground state.", "The ground state's moments on uranium are the spins alone, without the orbital moments that spin–orbit coupling brings. The real moments on uranium, and their order, may be quite different, and in many such metals they vanish.", "In its magnetic order, a distortion shifts atoms by up to 0.01 Å, which is averaged out in the structure that is given."]}, "run_times": {"this_property": ["HSE06 single point with band energies, 2 runs (12 atoms, 54 k-points, bands at 8 k-points, spin-polarised): 19 to 23 min each on 32 vCPUs (Intel Xeon).", "PBEsol+U single point, 4 runs (12 atoms, 12 k-points, spin-polarised): 40 s to 2.8 min each on 4 vCPUs (Intel Xeon), summing to 6.3 min.", "PBEsol+U search for the lowest filling of the orbitals (12 atoms, 12 k-points, spin-polarised, light settings): 4.6 min on 4 vCPUs (Intel Xeon).", "Together these used 23 vCPU-hours."]}}